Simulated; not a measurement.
{"formula": "Cu2MgSiSe4", "space_group": "Pmn2_1", "property": "point defect", "of": {"defect": "interstitial H"}, "method": {"name": "r²SCAN supercell at one k-point, searched from several starting structures in PBEsol, corrected for its size, and set against HSE06's band edges, with the energies of the states that are stable or nearly so from a larger supercell of 160 atoms", "program": "VASP 6.6.1, with our DFT code for the band edges and the permittivity, and pydefect 0.10.1 for the correction", "known_error": "Hydrogen's levels were 0.07 eV from measured ones on average in eight semiconductors; formation energies were 0.5 eV off for Schottky and Frenkel pairs, nearly all in halides, and a like calculation of neutral oxygen vacancies was 0.8 eV off; those tests had no larger supercell."}, "notes": ["Charges from +1 to −1 were calculated, in a supercell of 64 atoms whose images lie 12.3 Å apart. There, at one mean-value k-point, away from Γ, VASP relaxed 35 defect structures with PBEsol, and then, with r²SCAN, the best at each charge that the defect held. A relaxation stops, often at its first step in the second functional, once it is predicted to gain under 4 meV more in the first or 8 meV in the second, and that gain is counted. One that runs out of steps may have up to 50 meV left. The size correction (after Kumagai and Oba) uses a static permittivity of 8.8 to 9.3 by axis.", "H₂ is taken as no richer than at 1000 K and 1 bar, and all else is at 0 K.", "Only its likeliest places were calculated, so a lower one may have been missed. Only the nearest neighbours are listed, so longer bonds may be left out.", "The remaining notes are on the crystal's structure and ground state.", "r²SCAN puts Cu's and Ag's filled d levels too high, so such a compound's gap is typically 0.6 to 1.1 eV too narrow, and can close."], "values": {"host_band_gap_eV": 2.1, "stable_charges": [1, -1], "transition_levels": [{"charges": "+1/-1", "above_valence_band_eV": 0.85, "below_conduction_band_eV": 1.25}], "formation_energy_with_fermi_level_at_valence_band_top_eV": {"+1": 1.07, "-1": 2.77}, "formation_energy_with_fermi_level_in_mid_gap_eV": 1.72, "growth_for_these_energies": {"favours_the_defect": "most", "chemical_potentials_from_elements_at_0_K_eV": {"H": -0.71}, "in_equilibrium_with": ["H₂ gas at 1000 K and 1 bar"]}}, "structure": {"cell": {"a": 7.955, "b": 6.782, "c": 6.514}, "sites": [["Cu", "4b", 0.2474, 0.177, 0], ["Mg", "2a", 0, 0.3461, 0.4889], ["Si", "2a", 0, 0.6764, 0.9913], ["Se", "2a", 0, 0.3533, 0.8868], ["Se", "2a", 0, 0.6967, 0.344], ["Se", "4b", 0.2315, 0.8409, 0.8678]], "relaxed_in": "r²SCAN", "starting_structure": "a measured one from the Crystallography Open Database"}, "ground_state": {"method": "r²SCAN", "program": "our DFT code", "energy_above_hull_meV_per_atom": 14, "magnetic_order": "none"}, "notes_on_the_results": {"notes": ["Aligned by the mean electrostatic potential, HSE06's valence-band top lies 0.65 eV below r²SCAN's, and its conduction-band bottom 0.11 eV above r²SCAN's, whose gap is 1.34 eV with the supercell's settings. Unless it is said below, a deep level stays put while those edges move, so its depth changes by that edge's shift.", "With r²SCAN, VASP also relaxed the states that are stable or nearly so in a larger supercell, of 160 atoms whose images lie 15.9 Å apart, and corrected them likewise. That changed their energies by 0.00 eV at +1, +0.01 eV at 0 and 0.00 eV at −1. The results include those changes, while the structures and any other state's energy are the first cell's. Counting from the valence-band top, the first cell alone gave (+1/−1) at 0.85 eV.", "The level (+1/−1) takes more than one electron at once (negative U), and there the charge 0 lies 0.74 eV higher by a hydrogen-like estimate.", "At a charge of +1, it has 1 Se at 1.55 Å and 1 Cu at 1.81 Å. At a charge of −1, it has 1 Si at 1.51 Å."]}, "run_times": {"this_property": ["Our DFT code, r²SCAN single point (16 atoms, 36 k-points): 23 s on 4 vCPUs (AMD EPYC).", "Our DFT code, HSE06 single point with band energies (16 atoms, 54 k-points, bands at 5 k-points): 5.0 min on 16 vCPUs (AMD EPYC).", "Our DFT code, r²SCAN single point with band energies (16 atoms, 54 k-points, bands at 4 k-points): 20 s on 4 vCPUs (AMD EPYC).", "Our DFT code, r²SCAN DFPT Γ-point phonons, permittivity and Born charges with their ground state (16 atoms, 72 k-points, further k-points of its own for the field's response): 10 min on 4 vCPUs (Intel Xeon 6975P-C).", "pydefect, finite-size charge corrections, 35 runs: 2 to 4 s each on 4 vCPUs (AMD EPYC), summing to 94 s.", "Its runs, timed or not, include those on the perfect crystal, and any on an element, but not those behind its hull of competing phases."]}}